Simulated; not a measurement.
{"formula": "Fe10GaB3", "space_group": "Fm-3m", "property": "orbital make-up of the electronic states", "method": {"name": "r²SCAN, with Löwdin's projections of the states", "program": "our DFT code", "known_error": "In our tests on 61 crystals, our DFT code and VASP agreed within 0.05 eV on a centre and 1 point on a share nine times in ten, but another choice of orbitals often changes a share by 10 to 60% of itself, and typically moves a centre by 0.1 eV, or by 0.3 for an early metal's d and 0.7 for a metal's p."}, "notes": ["Our DFT code projects the states on free atoms' orbitals, made orthogonal by Löwdin's method, and our own script averages over energy, so counts and shares are approximate.", "A shell's centre is the mean energy of the middle 80% of its filled states, over all its element's atoms, and its marks are the means around their 10% and 90% points. Its count includes its share of the bonds, so a formally empty shell has one too.", "Energies are from the Fermi level, and states are counted down to −12 eV, or −17 for Ga 4s, Ga 4p and B 2p. A shell may have gaps between its marks, so its centre is a mean and needn't be a level. Weight in a distant band can pull a mark far out, and the centre too.", "Densities of states are of both spins, and are converged to about 5%, except beside narrow peaks and in dips. Those at the Fermi level are averaged over about 0.1 eV, so beside a steep edge they take in its tail.", "The rest of the states lies in shells that aren't named, such as most elements' outer s, or in no orbital, as between the atoms. Most metals' empty p shells aren't projected on, so their neighbours' counts and shares take in part of that weight.", "The remaining notes are on the crystal's structure and ground state.", "r²SCAN puts the magnetic metals Cr, Fe and Co too low in energy beside many of their compounds, so one that has been made can seem unstable, most of all where that element is among its competing phases.", "r²SCAN can give a metal moments that are too large, or that the real one lacks, and can choose the wrong order."], "values": {"filled_shells": {"Fe 3d": {"electrons_per_atom": 6.7, "centre_eV": -2.82, "lower_mark_eV": -5.1, "upper_mark_eV": -1.0}, "Ga 4s": {"electrons_per_atom": 1.3, "centre_eV": -7.48, "lower_mark_eV": -8.9, "upper_mark_eV": -3.0}, "Ga 4p": {"electrons_per_atom": 2.7, "centre_eV": -3.82, "lower_mark_eV": -6.6, "upper_mark_eV": -1.0}, "B 2p": {"electrons_per_atom": 2.9, "centre_eV": -4.42, "lower_mark_eV": -6.5, "upper_mark_eV": -1.8}}, "states_at_the_fermi_level_per_eV_per_atom": 0.41, "mean_states_per_eV_per_atom_in_ranges_from_the_fermi_level": {"−1.5 to 0 eV": 0.71, "−0.3 to 0 eV": 0.4, "0 to 0.3 eV": 0.56, "0 to 1.5 eV": 0.72}, "shares_at_the_fermi_level_percent": {"Fe 3d": 73, "B 2p": 12, "Ga 4p": 5, "Ga 4s": 1, "the rest": 9}, "states_at_the_fermi_level_per_eV_per_atom_of_its_element": {"Fe 3d": 0.42, "Ga 4s": 0.084, "Ga 4p": 0.28, "B 2p": 0.22}}, "structure": {"cell": {"a": 10.64}, "sites": [["Fe", "32f", 0.3849, 0.3849, 0.3849], ["Fe", "48h", 0, 0.169, 0.169], ["Ga", "8c", 0.25, 0.25, 0.25], ["B", "24e", 0.2741, 0, 0]], "relaxed_in": "r²SCAN", "starting_structure": "a calculated one from the Alexandria database"}, "ground_state": {"method": "r²SCAN", "program": "our DFT code", "energy_above_hull_meV_per_atom": 103, "magnetic_order": "ferromagnetic"}, "notes_on_the_results": {"notes": ["Within 1.5 eV of the Fermi level the density of states, per eV and atom and averaged over about 0.1 eV, is highest (1.81) at the lower end of that range. Within 1.5 eV of the Fermi level it is lowest (0.33) at −0.10 eV."]}, "run_times": {"this_property": ["Our DFT code, r²SCAN single point with density of states (28 atoms, 6×6×6 k-mesh, 11×11×11 k-mesh for the density of states, spin-polarised): 80 s on 16 vCPUs (AMD EPYC)."]}}